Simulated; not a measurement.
{"formula": "C26H18F8N4O8", "space_group": "P-1", "property": "Bader charges", "method": {"name": "r²SCAN+rVV10, with Bader's analysis of the density", "program": "our DFT code", "known_error": "In our tests on over 100 crystals, our DFT code's and VASP's mean charges of an element differed by 0.01 e in the median, and by about 0.3 e at most, in perchlorates, where our DFT code's match a calculation with all the electrons."}, "notes": ["Sites are numbered by element in the order of the structure's list, and are given only where an element's atoms differ by 0.05 e or more.", "A Bader charge is not an oxidation state: in a salt it's usually smaller, and in an alloy it also counts how the atoms share the space.", "Our own script averages the atoms' charges, and gives any maximum of the density on a bond between two like atoms of a non-metal or metalloid to those atoms.", "The remaining notes are on the crystal's structure and ground state.", "In a crystal of molecules, the gap in r²SCAN+rVV10 was typically 35 to 45% narrower than by G₀W₀ in our tests."], "structure": {"cell": {"a": 6.944, "b": 9.612, "c": 9.495, "alpha": 92.73, "beta": 109.34, "gamma": 89.24}, "sites": [["C", "2i", 0.0346, 0.3023, 0.4776], ["C", "2i", 0.0718, 0.5613, 0.5085], ["C", "2i", 0.1646, 0.8894, 0.4574], ["C", "2i", 0.1912, 0.8743, 0.6947], ["C", "2i", 0.1981, 0.3541, 0.9729], ["C", "2i", 0.2196, 0.4973, 0.9724], ["C", "2i", 0.2389, 0.1309, 0.1146], ["C", "2i", 0.2723, 0.2833, 0.1046], ["C", "2i", 0.2867, 0.9949, 0.5376], ["C", "2i", 0.318, 0.5777, 0.1013], ["C", "2i", 0.3472, 0.7337, 0.1011], ["C", "2i", 0.3712, 0.3635, 0.2341], ["C", "2i", 0.3929, 0.5064, 0.2327], ["H", "2i", 0.0997, 0.3035, 0.3877], ["H", "2i", 0.1256, 0.5623, 0.4125], ["H", "2i", 0.1579, 0.2819, 0.5811], ["H", "2i", 0.1123, 0.8636, 0.3392], ["H", "2i", 0.1686, 0.8399, 0.7947], ["H", "2i", 0.2057, 0.5511, 0.6077], ["H", "2i", 0.2347, 0.949, 0.0169], ["H", "2i", 0.3595, 0.0779, 0.502], ["H", "2i", 0.3803, 0.0553, 0.7674], ["O", "2i", 0.2016, 0.0873, 0.2212], ["O", "2i", 0.2001, 0.7993, 0.0141], ["O", "2i", 0.2576, 0.0544, 0.0023], ["O", "2i", 0.4879, 0.2178, 0.8144], ["N", "2i", 0.106, 0.8162, 0.5578], ["N", "2i", 0.3018, 0.9828, 0.6841], ["F", "2i", 0.0959, 0.2878, 0.8437], ["F", "2i", 0.142, 0.5568, 0.8406], ["F", "2i", 0.4507, 0.3032, 0.3649], ["F", "2i", 0.4832, 0.5753, 0.363]], "relaxed_in": "r²SCAN+rVV10", "starting_structure": "a measured one from the Crystallography Open Database"}, "values": {"mean_charges_e": {"C": 0.65, "H": 0.22, "O": -1.24, "N": -1.35, "F": -0.68}, "charges_of_unlike_sites_e": {"C1": 0.34, "C2": 0.04, "C3": 0.4, "C4": 1.09, "C5": 0.62, "C6": 0.57, "C7": 1.78, "C8": 0.07, "C9": 0.43, "C10": 0.06, "C11": 1.83, "C12": 0.58, "C13": 0.59, "H1": 0.07, "H2": 0.02, "H3": 0.09, "H4": 0.17, "H5": 0.23, "H6": 0.03, "H7": 0.66, "H8": 0.16, "H9": 0.57}, "mean_basin_volumes_Å3": {"C": 8.2, "H": 4.8, "O": 16.8, "N": 12.0, "F": 14.4}}, "ground_state": {"method": "r²SCAN+rVV10", "program": "our DFT code", "energy_above_hull_meV_per_atom": 287, "magnetic_order": "none"}, "notes_on_the_results": {"notes": ["The remaining notes are on the crystal's structure and ground state.", "Its volume ends 7% smaller than in the measured structure from which it began. The calculation leaves out thermal and zero-point expansion."]}, "run_times": {"this_property": ["Our DFT code, r²SCAN+rVV10 single point with Bader charges (64 atoms, 72 k-points): 44 s on 16 vCPUs (AMD EPYC)."]}}